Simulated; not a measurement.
{"formula": "SrYSi4N7", "space_group": "P6_3mc", "property": "surface energy and band edges", "of": {"face": "(0 0 0 1)", "terminations": ["Si, with SrN3 at 0.58 Å beneath it as cut", "Y, with N at 1.12 Å beneath it as cut"]}, "method": {"name": "r²SCAN on a slab, with HSE06 for the band edges that are marked so", "program": "dft", "known_error": "We haven't tested such a face's values against measurement."}, "notes": ["The surface stress is rough: in our test on one face of a metal, it went from 0.8 to 1.9 N/m with the mesh and the thickness.", "The cut breaks 9.6 Sr–N (3.09 Å), 9.6 Y–N (2.31 Å) and 3.2 Si–N (1.87 Å) bonds per nm², for the two new faces together.", "The slab's two sides differ, so its energy and stress are their means, and any pair of numbers is in the order of the terminations.", "The slab is bare and stoichiometric. A learned potential (PET-OMat) chose its cut and starting positions, from which r²SCAN relaxed it, with its middle held. A reconstruction may have been missed.", "The remaining notes are on the crystal's structure and ground state.", "The gap in r²SCAN is typically 20 to 30% too narrow, by our tests."], "caution": "Some of these results are doubtful; see the notes after them.", "structure": {"cell": {"a": 6.017, "c": 9.812}, "sites": [["Sr", "2b", "1/3", "2/3", 0], ["Y", "2b", "1/3", "2/3", 0.3696], ["Si", "2a", 0, 0, 0.4463], ["Si", "6c", 0.1738, 0.8262, 0.6791], ["N", "2a", 0, 0, 0.2556], ["N", "6c", 0.1527, 0.8473, 0.5065], ["N", "6c", 0.4882, 0.5118, 0.7309]], "relaxed_in": "r²SCAN", "starting_structure": "a calculated one from the Materials Project", "slab": {"atoms": 78, "thickness_A": 29.4, "surface_cell": {"a": 6.02, "b": 6.02, "gamma": 120.0}}}, "values": {"mean_surface_energy_J_per_m2": 1.83, "ionisation_energy_eV": null, "electron_affinity_eV": null, "mean_tensile_surface_stress_averaged_over_directions_N_per_m": 1.2, "outer_atoms_move_out_from_slab_middle_A": [{"Si": -0.38}, {"Y": -0.22}]}, "ground_state": {"method": "r²SCAN", "program": "dft", "energy_above_hull_meV_per_atom": 0, "magnetic_order": "none"}, "notes_on_the_results": {"notes": ["Those differ slightly, which adds to the error of any difference between the runs, and can by itself fail a check.", "Once relaxed, the slab seems to have an electric field inside, which tilts its levels from one face to the other. So its levels are unreliable, and aren't given as values.", "The slab has next to no gap, because its faces have states of their own or charge passes between them. Moments or a larger reconstruction could open a gap and lower the energy."]}, "run_times": {"this_property": ["The learned potential PET-OMat, first guess at the structure, which DFT may not use (26 atoms): 10 s on 4 vCPUs (AMD EPYC).", "The learned potential PET-OMat, screening and relaxations of candidate slabs, 4 runs: from 3.2 min (at most 128 atoms, 1 face) to 11 min (at most 128 atoms, 8 faces) on 16 vCPUs (AMD EPYC), summing to 28 min.", "r²SCAN single point, 5 runs (cell with vacuum): from 12 s (52 atoms, 16 k-points) to 3.2 min (78 atoms, 81 k-points) on 16 vCPUs, summing to 6.7 min.", "r²SCAN single point, 4 runs (26 atoms): from 20 s (48 k-points) to 83 s (120 k-points) on 4 vCPUs (Intel Xeon), summing to 3.0 min.", "r²SCAN single point, 10 runs: from 18 s (104 atoms, 4 k-points, cell with vacuum) to 10 min (130 atoms, 45 k-points, cell with vacuum) on 16 vCPUs, summing to 22 min.", "r²SCAN relaxation in a fixed cell, 3 runs (cell with vacuum): from 94 s (52 atoms, 9 k-points, 7 steps) to 4.8 min (78 atoms, 36 k-points, 7 steps) on 16 vCPUs, summing to 8.7 min.", "r²SCAN single point with band energies (78 atoms, 81 k-points, bands at 7 k-points, cell with vacuum): 2.5 min on 16 vCPUs (AMD EPYC).", "HSE06 single point with band energies (26 atoms, 18 k-points, bands at 1 k-point): 12 s on 16 vCPUs (AMD EPYC).", "r²SCAN single point with band energies, 2 runs (26 atoms, bands at 1 k-point): 18 s (18 k-points) and 21 s (48 k-points) on 4 vCPUs (Intel Xeon).", "r²SCAN single point with band energies, 2 runs (cell with vacuum): 4.0 min (156 atoms, 6 k-points, bands at 12 k-points) and 10 min (130 atoms, 45 k-points, bands at 15 k-points) on 16 vCPUs (Intel Xeon).", "HSE06 single point (52 atoms, 16 k-points, cell with vacuum): 22 min on 16 vCPUs (Intel Xeon).", "r²SCAN relaxation in a fixed cell, 5 runs (cell with vacuum): from 37 s (78 atoms, 9 k-points, 9 steps) to 4.2 min (130 atoms, 36 k-points, 5 steps) on 16 vCPUs, summing to 11 min.", "HSE06 single point, 2 runs (cell with vacuum): 2.0 min (104 atoms, 4 k-points) and 2.7 min (78 atoms, 8 k-points) on 16 vCPUs (AMD EPYC).", "Together these used 32 vCPU-hours.", "These runs were for 3 cuts of its faces together."]}}